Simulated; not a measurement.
{"formula": "NiSb3(PO4)6", "space_group": "R3", "property": "relaxed structure and formation energy", "method": {"name": "r²SCAN+U (U = 2.4 eV on Ni)", "program": "dft", "known_error": "On oxides and halides with a U in our tests, it missed measured formation enthalpies by 0.03 eV per atom and volumes by 1% on average. Its competing phases and elements may have used one too. Put on one zero, their energies agreed within 0.13 meV per atom in nine of ten, but about one magnetic run in fifty ended in another state."}, "notes": ["A learned potential took the relaxation's first steps, and DFT finished it. No distortion of lower symmetry was looked for, except any that an order of spins or orbitals brings, so the crystal may be unstable against one.", "The values with spin–orbit coupling rest on a further run, with no atom moved and the spins started along c. All the others leave it out.", "The hull is built from a list of measured and predicted phases of these elements, in the same method. Most of those were relaxed by a learned potential and then loosely by DFT, which in a few left the potential's cell as it was.", "The energies of the metals with a U, and of O₂, F₂ and Cl₂, each have a shift that is fitted to measured formation enthalpies.", "A label such as Sb1 counts that element's sites, in the structure's order.", "The formation energy is relative to Ni's fitted energy, rhombohedral Sb, black P (measured enthalpies usually start from red P or else from white P, which lies higher) and O₂'s fitted energy.", "Our list of phases has no other structure of this formula, so none was compared.", "In our tests on oxides, the gap in r²SCAN with a U missed measured ones by 0.5 eV on average, and was about as often too wide as too narrow.", "r²SCAN+U can choose the wrong magnetic order, or give one to a crystal that really has none."], "caution": "Some of these results are doubtful; see the notes after them.", "values": {"formation_energy_eV_per_atom": -2.068, "energy_above_hull_meV_per_atom": 13, "band_gap_eV": 1.05, "gap_is_direct": true, "least_direct_gap_eV": 1.05, "density_g_per_cm3": 3.76, "volume_Å3_per_atom": 12.91, "magnetic_order": "ferromagnetic", "kind_of_order_is_decided_in_this_method": false, "net_moment_μB_per_formula_unit": 3.0, "formation_energy_with_spin_orbit_eV_per_atom": -2.064, "band_gap_with_spin_orbit_eV": 1.04, "dimensions_of_bonding": 3, "is_polar": true, "nearest_neighbours_Å": {"P–O": 1.49, "Ni–O": 1.95, "Sb–O": 1.95}, "neighbours": {"Ni": "6 O (3 at 1.95 and 3 at 1.97 Å) [NiO₆ octahedron]", "Sb1, Sb2 and Sb3": "6 O at 1.95 to 1.96 Å [SbO₆ octahedron, angles 84 to 98°]", "P1 and P2": "4 O at 1.49 to 1.55 Å", "O1, O2, O3, O5, O6 and O8": "1 P at 1.54 to 1.55 Å and 1 Sb at 1.95 to 1.96 Å (P–O–Sb 136 to 153°)", "O4 and O7": "1 P at 1.49 Å and 1 Ni at 1.95 to 1.97 Å (P–O–Ni 137 to 141°)"}, "lowest_mixture_of_other_formulas": [{"formula": "SbO(PO4)", "space_group": "C2/c", "share_of_atoms": 0.618, "formation_energy_eV_per_atom": -2.045, "structure_is_from": "the Materials Project"}, {"formula": "NiP4O11", "space_group": "P2_1/c", "share_of_atoms": 0.235, "formation_energy_eV_per_atom": -2.228, "structure_is_from": "the Materials Project"}, {"formula": "NiP2O6", "space_group": "C2/c", "share_of_atoms": 0.132, "formation_energy_eV_per_atom": -2.215, "structure_is_from": "the Materials Project"}, {"formula": "O2", "share_of_atoms": 0.015}], "energy_above_that_mixture_meV_per_atom": 13}, "structure": {"cell": {"a": 8.273, "c": 22.217}, "sites": [["Ni", "3a", 0, 0, -0.0009], ["Sb", "3a", 0, 0, 0.2092], ["Sb", "3a", 0, 0, 0.4945], ["Sb", "3a", 0, 0, 0.7034], ["P", "9b", 0.0025, 0.7127, 0.6033], ["P", "9b", 0.004, 0.2848, 0.0994], ["O", "9b", 0.0001, 0.8028, 0.5426], ["O", "9b", 0.0334, 0.2027, 0.4418], ["O", "9b", 0.0835, 0.2213, 0.7537], ["O", "9b", 0.0855, 0.2201, 0.0515], ["O", "9b", 0.1429, 0.4612, 0.8279], ["O", "9b", 0.1647, 0.6969, 0.9301], ["O", "9b", 0.1968, 0.7565, 0.6176], ["O", "9b", 0.1976, 0.7532, 0.319]], "relaxed_in": "r²SCAN+U (U = 2.4 eV on Ni)", "before_relaxation": {"source": "a calculated one from the Alexandria database", "space_group": "R3", "cell": {"a": 8.373, "c": 22.454}, "sites": [["Ni", "3a", 0, 0, 0], ["Sb", "3a", 0, 0, 0.2088], ["Sb", "3a", 0, 0, 0.495], ["Sb", "3a", 0, 0, 0.7032], ["P", "9b", 0.0031, 0.7124, 0.6033], ["P", "9b", 0.0036, 0.2852, 0.0997], ["O", "9b", 0.0045, 0.8032, 0.5425], ["O", "9b", 0.0317, 0.2013, 0.4415], ["O", "9b", 0.0815, 0.2199, 0.7545], ["O", "9b", 0.0826, 0.2187, 0.0519], ["O", "9b", 0.1411, 0.4586, 0.8283], ["O", "9b", 0.1641, 0.6956, 0.9301], ["O", "9b", 0.1951, 0.7527, 0.6179], ["O", "9b", 0.1968, 0.7531, 0.3188]]}}, "notes_on_the_results": {"notes": ["Through its 6 O, Ni shares corners with 6 P. Through its 6 O, each Sb shares corners with 6 P. Through its 4 O, each P shares corners with 1 Ni and 3 Sb.", "The relaxed crystal is itself among the listed phases, one from Alexandria.", "The magnetic order is undecided, since the lowest states are too close to rank with confidence. The spins lie 8.3 Å or more apart and hardly couple, so they would be paramagnetic at all but the lowest temperatures.", "Occupations of the d shells' natural orbitals, out of 1 for each spin, with U = 2.4 eV on Ni: Ni, majority 1.00 × 3, 0.99 × 2 and minority 1.00 × 2, 0.29 × 2, 0.25.", "The electrons with a U may settle in several states, and this is the lowest that a search found in this cell.", "The band gap is direct, at a point near k = (0, 0, 0.53). Both edges of the gap belong to the minority spin. The valence bands are as high at Γ, to within 0.01 eV. The conduction bands are as low at the zone-boundary point k = (0, 0, 1.5), to within 0.01 eV. Here k is in the reciprocal axes of the conventional cell."]}, "run_times": {"relaxation_and_ground_state": ["The learned potential PET-OMat, first guess at the structure, which DFT may not use (34 atoms): 10 s on 4 vCPUs (Intel Xeon).", "r²SCAN+U single point, 9 runs (spin-polarised): from 12 s (34 atoms, 25 k-points, light settings) to 50 s (68 atoms, 49 k-points) on 16 vCPUs (AMD EPYC), summing to 4.0 min.", "r²SCAN+U single point, 3 runs (34 atoms, light settings): from 12 s (25 k-points) to 19 s (16 k-points, spin-polarised) on 4 vCPUs (AMD EPYC), summing to 48 s.", "r²SCAN+U search for the lowest filling of the orbitals, 2 runs (34 atoms, 9 k-points, spin-polarised, light settings): 30 s to 7.2 min each on 4 vCPUs (AMD EPYC).", "r²SCAN+U single point (34 atoms, 25 k-points, spin-polarised): 87 s on 16 vCPUs (AMD EPYC).", "r²SCAN+U relaxation (34 atoms, 50 k-points, spin-polarised, 6 steps): 39 s on 16 vCPUs (AMD EPYC).", "r²SCAN+U single point with band energies, 3 runs (34 atoms, spin-polarised): from 18 s (16 k-points, bands at 14 k-points) to 63 s (98 k-points, bands at 42 k-points) on 16 vCPUs (AMD EPYC), summing to 2.4 min.", "r²SCAN+U+SOC single point with band energies (34 atoms, 16 k-points, bands at 14 k-points): 3.7 min on 16 vCPUs (AMD EPYC).", "Together these used 3.8 vCPU-hours."]}}